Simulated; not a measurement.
{"molecule": "Ta(OEt)5", "what": "How pentaethoxotantalum ionises, takes up an electron and breaks into ions, in the gas", "formula": "C10H25O5Ta", "ligands": {"OEt": "ethoxo"}, "about": "Each species is calculated as one molecule in vacuum, in its lowest form found. Molecules are chosen to fill series, and some have never been made.", "series": ["The ions of TaX5, in the gas", "The ions of TaCl₅₋ₙ(OEt)ₙ, in the gas", "The ions of Ta(OEt)ₙ, in the gas", "Ions by the loss of X from TaX5, in the gas", "Ions by the loss of OEt from Ta(OEt)ₙ, in the gas"], "method": {"program": "PySCF 2.15.1, with density fitting. Our own code converges most of its orbitals, by direct minimisation, moves the atoms, and does some of its sums in a faster order.", "structures": "Relaxed in ωB97X-D3(BJ) and def2-TZVP (def2-SVP on C and H past 12 atoms), with core potentials beyond Kr, and with diffuse s and p functions for an anion. Differences of its forces gave the harmonic vibrations. Hirshfeld's charges and spins rest on spherical, spin-restricted Hartree–Fock atoms in their ground configurations, with fractional fillings.", "search": "A neutral's shapes, conformers and spins were searched with the learned potential OrbMol-v2, and then with DFT. Each ion was relaxed in its likely spins, first in def2-SVP, from the neutral's structure, from forms that the potential proposed and, with up to 8 atoms, from stretched and bent ones. It's the lowest form that any start reached, even if its bonds changed. Other isomers weren't searched for, and may lie lower.", "energies": "Differences of single points on those structures, with all electrons and scalar relativity (X2C), in x2c-TZVPPall with diffuse s, p and d functions (on H, x2c-TZVPall with a diffuse s). Each electronic state is the lowest found in ωB97X-D3(BJ), and the other methods start from it. Open shells are unrestricted, and so is a singlet where that was found to lower it. The main method is ωB97M-V, whose VV10 term is added after convergence, and B2GP-PLYP is a double hybrid. Each species has the spin that is lowest in ωB97M-V, unless all three other functionals put another lower. PBE0, and r²SCAN more so, tend to spread a hole or an extra electron too widely, which makes such ions too stable. An anion counts only if it holds its electron, in ωB97M-V and at its own structure, since the energy of one that doesn't depends on the basis.", "shared_terms": "Every method's value includes the same spin–orbit shift, from two-component X2C with Boettger's screening, in a split-valence basis, with 30% exact and 70% non-collinear Slater exchange, whose spin part is scaled where a transition metal's spin would otherwise change. In tests that scaling itself lowered a state by up to 0.14 eV (2% of an ionisation energy), and which states had it isn't recorded. The shift can also miss much of a degenerate level's lowering, which matters most in small radicals of heavy metals. Adiabatic values and thresholds are for 0 K, with the same unscaled zero-point energies. Vertical ones have none. An affinity is positive where the anion lies below the neutral.", "neutrals_whose_search_was_refined_in_PBE0-D3(BJ)_in_dft": ["Ta(OEt)5", "Ta(OEt)4", "OEt"]}, "checks_against_measurements": ["On 24 measured vertical ionisation energies of transition metals' compounds (d⁰ and d¹⁰ halides and oxides, metallocenes and two carbonyls), ωB97M-V is off by a mean of 0.22 eV (2.3%), which passes the limit of 5% that was set beforehand, as do its trends. It had no case like this one, so this counts as unchecked.", "On 23 measured adiabatic ionisation energies of transition metals' compounds (small oxides, carbonyls, Cp compounds and three monofluorides), ωB97M-V is off by a mean of 0.22 eV (2.9%), which passes the limit of 5% that was set beforehand, as do its trends. It had no case like this one, so this counts as unchecked.", "On 36 measured adiabatic electron affinities of transition metals' compounds (mostly oxides and carbonyls, with only two halides), ωB97M-V is off by a mean of 0.20 eV (9.8%), which passes the limit of 12% that was set beforehand, as do its trends. It had no case like this one, so this counts as unchecked.", "On 14 measured vertical detachment energies (two thirds of them of metal halides' closed-shell anions), ωB97M-V is off by a mean of 0.13 eV (2.7%), but that is too few to judge. It gave no value for 1 more. Its mean signed error is -2.0%, and its largest is 0.22 eV. Its differences between related molecules are 17% off, and 5 of the 5 that are clearly not zero have the right sign. The other methods' mean errors are PBE0-D3(BJ) 11.1% on 14, r²SCAN-D4 15.0% on 14, B2GP-PLYP-D3(BJ) 5.4% on 14, CCSD(T) 1.2% on 14.", "On 16 measured thresholds of dissociative ionisation (of halomethanes, three hydrides and three carbonyls), ωB97M-V is off by a mean of 0.25 eV (2.1%), which passes the limit of 3% that was set beforehand, as do its trends. It had no case like this one, so this counts as unchecked.", "Vertical affinities and the other thresholds have no check of their own."], "check_of_the_search": "120 of these molecules, of up to 25 atoms, were drawn at random and calculated again from other starts, with twice the search. Of 63 main-group ones, 59 kept their ionisation energies and adiabatic affinity within 0.05 eV (about 0.5% of an ionisation energy), and in 1 a value changed by over 0.2 eV or only one search found the ion. Of 57 with a transition metal, 54 kept their ionisation energies and adiabatic affinity within 0.05 eV (about 0.5% of an ionisation energy), and in none a value changed by over 0.2 eV or only one search found the ion.", "check_in_a_second_code": "Psi4 1.11 repeated ωB97M-V's single points for 56 small molecules drawn at random, from its own first guess and with no search for the electronic state. Of 99 adiabatic ionisation energies and affinities, 88 agree within 0.02 eV (about 0.2% of an ionisation energy, or 1% of an affinity), and 9 differ by over 0.1 eV. In 8 of those Psi4's total energies are the higher, as they would be if it stopped in a higher state. The median difference is 0.3 meV. ", "doubts": ["Some of these results are doubtful; see the notes after them."], "ionisation": {"vertical_ionisation_energy": {"eV": {"ωB97M-V": 9.51, "PBE0-D3(BJ)": 8.99, "r²SCAN-D4": 8.5, "B2GP-PLYP-D3(BJ)": 9.57}, "agreement": "They agree on its sign, and span 1.07 eV (11% of ωB97M-V's).", "of_which_eV": {"spin–orbit": -0.01}}, "adiabatic_ionisation_energy": {"eV": {"ωB97M-V": 8.05, "PBE0-D3(BJ)": 7.86, "r²SCAN-D4": 7.83, "B2GP-PLYP-D3(BJ)": 8.08}, "agreement": "They agree on its sign, and span 0.25 eV (3% of ωB97M-V's).", "of_which_eV": {"zero-point": -0.08, "spin–orbit": -0.03}}, "the_ion's_relaxation_from_the_neutral's_structure_in_ωB97M-V_eV": -1.36, "the_orbital_that_is_emptied_in_ωB97M-V": {"percent_on": {"O 2p": 76, "H 1s": 11, "C 2p": 10}, "rms_radius_Å": 2.0, "without_that_electron_it_is_a": "doublet"}}, "attachment": {"adiabatic_electron_affinity": {"eV": {"ωB97M-V": -0.07, "PBE0-D3(BJ)": -0.24, "r²SCAN-D4": -0.31, "B2GP-PLYP-D3(BJ)": -0.33}, "agreement": "They agree on its sign, and span 0.26 eV (371% of ωB97M-V's).", "of_which_eV": {"zero-point": 0.12, "spin–orbit": 0.0}}, "anion's_vertical_detachment_energy": {"eV": {"ωB97M-V": 0.76, "PBE0-D3(BJ)": 0.61, "r²SCAN-D4": 0.48, "B2GP-PLYP-D3(BJ)": 0.45}, "agreement": "They agree on its sign, and span 0.31 eV (41% of ωB97M-V's).", "of_which_eV": {"spin–orbit": 0.03}}, "the_extra_electron's_orbital_in_the_relaxed_anion_in_ωB97M-V": {"percent_on": {"Ta 5d": 78, "O 2p": 10, "beyond the free atoms' filled and partly filled shells": 6}, "rms_radius_Å": 1.5, "without_that_electron_it_is_a": "singlet"}, "notes": ["At the neutral's structure, Ta(OEt)5⁻ isn't bound in these calculations, so no vertical affinity is given.", "In ωB97M-V the anion lies above the neutral and a free electron, so it's at best metastable."]}, "breaking": {"a_threshold_is": "The least energy that an electron has to bring, for two parts at rest in their lowest forms. An ion can appear later than that, since no barrier or rate of breaking is calculated, and attachment happens only at the molecule's resonances, which aren't calculated either. A negative threshold means that the step gives out energy. To break a bond into neutrals or an ion pair, an electron usually has to excite the molecule first, which can take several eV more than the energy given. Only the breaks that are listed were calculated, and another, such as one within a ligand or the loss of H2 or HX, may need less.", "breaks": [{"parts": [{"species": "Ta(OEt)4", "name": "tetraethoxotantalum", "spins": {"Ta(OEt)4": "doublet", "Ta(OEt)4⁺": "singlet", "Ta(OEt)4⁻": "singlet"}, "in_ωB97M-V_eV": {"adiabatic ionisation energy": 4.31, "adiabatic electron affinity": 0.78}}, {"species": "OEt", "name": "ethoxyl radical", "spins": {"OEt": "doublet", "OEt⁺": "singlet", "OEt⁻": "singlet"}, "in_ωB97M-V_eV": {"adiabatic ionisation energy, to OEt⁺ (rearranged)": 6.28, "adiabatic electron affinity": 1.55}, "notes": ["OEt⁺ has 1 stretched or broken C–H bond (1.89 Å) and 1 new O–H contact at a bonding distance (0.98 Å).", "In the search's def2-SVP, the lowest form with the neutral's bonds is a triplet 3.9 eV higher, which may not be a minimum."]}], "thresholds": [{"bond dissociation energy at 0 K": "Ta(OEt)5 → Ta(OEt)4 + OEt", "eV": {"ωB97M-V": 4.43, "PBE0-D3(BJ)": 4.27, "r²SCAN-D4": 4.32, "B2GP-PLYP-D3(BJ)": 4.63}, "agreement": "They agree on its sign, and span 0.36 eV (8% of ωB97M-V's).", "of_which_eV": {"zero-point": -0.2, "spin–orbit": 0.01}}, {"dissociative ionisation": "e⁻ + Ta(OEt)5 → Ta(OEt)4⁺ + OEt + 2 e⁻", "eV": {"ωB97M-V": 8.75, "PBE0-D3(BJ)": 8.51, "r²SCAN-D4": 8.6, "B2GP-PLYP-D3(BJ)": 8.73}, "agreement": "They agree on its sign, and span 0.24 eV (3% of ωB97M-V's).", "of_which_eV": {"zero-point": -0.17, "spin–orbit": -0.05}, "dissociation_energy_of_Ta(OEt)5⁺_into_these_in_ωB97M-V_eV": 0.7}, {"dissociative ionisation": "e⁻ + Ta(OEt)5 → Ta(OEt)4 + OEt⁺ (rearranged) + 2 e⁻", "eV": {"ωB97M-V": 10.71, "PBE0-D3(BJ)": 10.68, "r²SCAN-D4": 10.76, "B2GP-PLYP-D3(BJ)": 10.92}, "agreement": "They agree on its sign, and span 0.24 eV (2% of ωB97M-V's).", "of_which_eV": {"zero-point": -0.09, "spin–orbit": 0.01}, "dissociation_energy_of_Ta(OEt)5⁺_into_these_in_ωB97M-V_eV": 2.67}, {"dissociative attachment": "e⁻ + Ta(OEt)5 → Ta(OEt)4⁻ + OEt", "eV": {"ωB97M-V": 3.66, "PBE0-D3(BJ)": 3.7, "r²SCAN-D4": 3.74, "B2GP-PLYP-D3(BJ)": 3.92}, "agreement": "They agree on its sign, and span 0.26 eV (7% of ωB97M-V's).", "of_which_eV": {"zero-point": -0.27, "spin–orbit": 0.03}, "dissociation_energy_of_Ta(OEt)5⁻_into_these_in_ωB97M-V_eV": 3.59}, {"dissociative attachment": "e⁻ + Ta(OEt)5 → Ta(OEt)4 + OEt⁻", "eV": {"ωB97M-V": 2.89, "PBE0-D3(BJ)": 2.81, "r²SCAN-D4": 2.82, "B2GP-PLYP-D3(BJ)": 3.02}, "agreement": "They agree on its sign, and span 0.21 eV (7% of ωB97M-V's).", "of_which_eV": {"zero-point": -0.2, "spin–orbit": 0.01}, "dissociation_energy_of_Ta(OEt)5⁻_into_these_in_ωB97M-V_eV": 2.82}, {"ion pair": "e⁻ + Ta(OEt)5 → Ta(OEt)4⁺ + OEt⁻ + e⁻", "eV": {"ωB97M-V": 7.2, "PBE0-D3(BJ)": 7.06, "r²SCAN-D4": 7.11, "B2GP-PLYP-D3(BJ)": 7.13}, "agreement": "They agree on its sign, and span 0.14 eV (2% of ωB97M-V's).", "of_which_eV": {"zero-point": -0.16, "spin–orbit": -0.05}}]}], "notes": ["In ωB97M-V the lowest dissociative ionisation here is e⁻ + Ta(OEt)5 → Ta(OEt)4⁺ + OEt + 2 e⁻, at 8.75 eV. It's the lowest in the other methods too.", "In ωB97M-V the lowest dissociative attachment here is e⁻ + Ta(OEt)5 → Ta(OEt)4 + OEt⁻, at 2.89 eV. It's the lowest in the other methods too."]}, "structures": [{"species": "Ta(OEt)5", "spin": "singlet", "in_ωB97X-D3(BJ)": {"parts": [{"part": "Ta", "count": 1, "Hirshfeld_charge_e": 0.85}, {"part": "OEt", "count": 3, "distances_Å": {"Ta–O": 1.92}, "Hirshfeld_charge_e": -0.17}, {"part": "OEt", "count": 2, "distances_Å": {"Ta–O": 1.91}, "Hirshfeld_charge_e": -0.17}], "angles_degrees": {"O–Ta–O": [86, 87, 90, 91, 92, 95, 119, 121, 173]}, "zero_point_energy_eV": 9.65, "atoms_Å": "Ta 0.000 0.000 0.000; C -3.404 -1.290 0.542; C -2.501 -1.601 -0.642; O -1.614 -0.526 -0.897; H -4.109 -2.117 0.725; H -2.806 -1.139 1.456; H -3.984 -0.373 0.356; H -1.922 -2.521 -0.452; H -3.104 -1.762 -1.552; C 1.096 -3.109 2.557; C -0.139 -2.320 2.151; O 0.063 -1.671 0.923; H 1.962 -2.437 2.662; H 1.339 -3.867 1.796; H 0.930 -3.619 3.519; H -0.379 -1.559 2.917; H -1.012 -2.994 2.065; C -1.902 2.282 2.261; C -0.392 2.144 2.134; O -0.039 0.835 1.730; H -2.389 2.096 1.290; H -2.297 1.555 2.987; H -2.176 3.295 2.596; H 0.094 2.339 3.106; H 0.001 2.876 1.408; C 1.657 -0.196 -3.300; C 2.246 0.377 -2.022; O 1.670 -0.234 -0.880; H 1.835 -1.281 -3.358; H 0.569 -0.023 -3.334; H 2.110 0.280 -4.185; H 3.335 0.202 -1.983; H 2.072 1.466 -1.975; C -0.671 3.119 -2.749; C -1.216 2.537 -1.453; O -0.263 1.715 -0.832; H -1.422 3.768 -3.228; H 0.233 3.717 -2.556; H -0.410 2.315 -3.454; H -2.125 1.939 -1.651; H -1.498 3.354 -0.762"}}, {"species": "Ta(OEt)5⁺", "spin": "doublet", "⟨S²⟩_in_ωB97M-V": 0.75, "starts_relaxed": {"by the learned potential": 35, "by DFT": 3}, "in_ωB97X-D3(BJ)": {"parts": [{"part": "Ta", "count": 1, "Hirshfeld_charge_e": 0.9, "Hirshfeld_spin": 0.01}, {"part": "OEt", "count": 2, "distances_Å": {"Ta–O": 1.841}, "Hirshfeld_charge_e": -0.03, "Hirshfeld_spin": 0.0}, {"part": "OEt", "count": 1, "distances_Å": {"Ta–O": 2.316}, "Hirshfeld_charge_e": 0.26, "Hirshfeld_spin": 0.95}, {"part": "OEt", "count": 1, "distances_Å": {"Ta–O": 1.878}, "Hirshfeld_charge_e": -0.06, "Hirshfeld_spin": 0.0}, {"part": "OEt", "count": 1, "distances_Å": {"Ta–O": 1.853}, "Hirshfeld_charge_e": -0.04, "Hirshfeld_spin": 0.04}], "angles_degrees": {"O–Ta–O": [77, 80, 81, 99, 101, 115, 116, 120, 178]}, "zero_point_energy_eV": 9.567, "atoms_Å": "Ta 0.000 0.000 0.000; C -1.748 -2.540 -2.296; C -2.443 -1.727 -1.221; O -1.534 -0.812 -0.615; H -2.462 -3.236 -2.761; H -1.348 -1.884 -3.085; H -0.922 -3.128 -1.868; H -3.274 -1.133 -1.635; H -2.846 -2.370 -0.423; C 1.631 -3.889 1.943; C 1.125 -2.462 1.896; O 0.413 -2.148 0.762; H 2.365 -4.064 1.142; H 0.803 -4.602 1.824; H 2.123 -4.080 2.908; H 1.902 -1.688 2.066; H 0.397 -2.237 2.718; C -1.795 1.668 2.706; C -0.303 1.396 2.732; O 0.036 0.314 1.851; H -2.123 1.979 1.701; H -2.362 0.773 3.001; H -2.044 2.479 3.407; H 0.032 1.107 3.740; H 0.272 2.284 2.423; C 2.416 -2.316 -2.057; C 2.790 -1.069 -1.281; O 1.629 -0.412 -0.782; H 1.891 -3.040 -1.414; H 1.764 -2.066 -2.909; H 3.324 -2.798 -2.451; H 3.438 -1.306 -0.421; H 3.325 -0.345 -1.915; C -2.280 2.428 -1.720; C -0.944 2.846 -1.138; O -0.260 1.725 -0.583; H -2.791 3.304 -2.147; H -2.144 1.685 -2.522; H -2.931 1.994 -0.945; H -1.067 3.587 -0.332; H -0.286 3.284 -1.905"}}, {"species": "Ta(OEt)5⁻", "spin": "doublet", "⟨S²⟩_in_ωB97M-V": 0.75, "starts_relaxed": {"by the learned potential": 35, "by DFT": 3}, "in_ωB97X-D3(BJ)": {"parts": [{"part": "Ta", "count": 1, "Hirshfeld_charge_e": 0.69, "Hirshfeld_spin": 0.78}, {"part": "OEt", "count": 2, "distances_Å": {"Ta–O": 1.981}, "Hirshfeld_charge_e": -0.33, "Hirshfeld_spin": 0.04}, {"part": "OEt", "count": 1, "distances_Å": {"Ta–O": 2.035}, "Hirshfeld_charge_e": -0.38, "Hirshfeld_spin": 0.06}, {"part": "OEt", "count": 1, "distances_Å": {"Ta–O": 1.961}, "Hirshfeld_charge_e": -0.29, "Hirshfeld_spin": 0.01}, {"part": "OEt", "count": 1, "distances_Å": {"Ta–O": 2.051}, "Hirshfeld_charge_e": -0.36, "Hirshfeld_spin": 0.06}], "angles_degrees": {"O–Ta–O": [87, 88, 90, 91, 93, 113, 122, 125, 176]}, "zero_point_energy_eV": 9.533, "atoms_Å": "Ta 0.000 0.000 0.000; C -3.373 -1.359 0.419; C -2.610 -1.292 -0.901; O -1.734 -0.194 -0.938; H -4.082 -2.207 0.427; H -2.663 -1.489 1.251; H -3.937 -0.427 0.588; H -2.053 -2.236 -1.041; H -3.330 -1.195 -1.740; C 1.978 -3.011 1.209; C 0.508 -2.654 1.440; O -0.047 -2.006 0.338; H 2.560 -2.096 1.012; H 2.079 -3.665 0.327; H 2.410 -3.527 2.086; H 0.428 -2.022 2.350; H -0.058 -3.590 1.652; C -2.057 1.859 2.398; C -0.564 1.583 2.545; O -0.199 0.369 1.935; H -2.313 1.945 1.331; H -2.648 1.035 2.831; H -2.340 2.800 2.905; H -0.302 1.524 3.623; H 0.000 2.426 2.107; C 3.254 1.418 0.341; C 2.698 0.964 -1.005; O 1.762 -0.068 -0.858; H 2.440 1.825 0.962; H 3.710 0.568 0.877; H 4.019 2.204 0.212; H 2.239 1.833 -1.514; H 3.527 0.603 -1.648; C -0.737 4.155 -1.206; C -0.572 2.652 -1.431; O -0.080 2.029 -0.287; H -1.127 4.661 -2.107; H -1.434 4.338 -0.371; H 0.232 4.612 -0.939; H 0.108 2.494 -2.300; H -1.548 2.212 -1.727"}}], "notes_on_the_results": {"doubts": ["OEt keeps 1 imaginary mode, of up to 64i cm⁻¹, which pushing the atoms that way didn't remove."]}, "run_times": ["ωB97X-D3(BJ) relaxations of a neutral species, with its vibrations, and its single points in four functionals and with spin–orbit coupling, and its ions at that structure, its Hartree–Fock orbitals and its dipole in small fields, in PySCF (41 atoms): 6,116 s on 32 vCPUs (AMD EPYC).", "search over the ions' shapes, conformers and spins, with the learned potential OrbMol-v2, 3 runs (8 to 41 atoms): 68 to 581 s each on 4 vCPUs (AMD EPYC, Intel Xeon).", "ωB97X-D3(BJ) relaxations of a cation, with its vibrations, and its single points in four functionals and with spin–orbit coupling, in PySCF (41 atoms): 8,968 s on 32 vCPUs (AMD EPYC).", "ωB97X-D3(BJ) relaxations of an anion, with its vibrations, and its single points in four functionals and with spin–orbit coupling, in PySCF (41 atoms): 7,022 s on 32 vCPUs (AMD EPYC).", "ωB97X-D3(BJ) relaxations of a neutral species, with its vibrations, and its single points in four functionals and with spin–orbit coupling, and its ions at that structure, its Hartree–Fock orbitals and its dipole in small fields, in PySCF (33 atoms): 4,021 s on 16 vCPUs (AMD EPYC).", "ωB97X-D3(BJ) relaxations of a cation, with its vibrations, and its single points in four functionals and with spin–orbit coupling, in PySCF (33 atoms): 3,237 s on 16 vCPUs (Intel Xeon).", "ωB97X-D3(BJ) relaxations of an anion, with its vibrations, and its single points in four functionals and with spin–orbit coupling, in PySCF (33 atoms): 4,561 s on 16 vCPUs (AMD EPYC).", "ωB97X-D3(BJ) relaxations of a neutral species, with its vibrations, and its single points in four functionals and with spin–orbit coupling, and its ions at that structure, its Hartree–Fock orbitals and its dipole in small fields, in PySCF (8 atoms): 363 s on 4 vCPUs (AMD EPYC).", "ωB97X-D3(BJ) relaxations of a cation, with its vibrations, and its single points in four functionals and with spin–orbit coupling, in PySCF (8 atoms): 271 s on 4 vCPUs (AMD EPYC).", "ωB97X-D3(BJ) relaxations of an anion, with its vibrations, and its single points in four functionals and with spin–orbit coupling, in PySCF (8 atoms): 289 s on 4 vCPUs (AMD EPYC)."]}